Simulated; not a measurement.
{"formula": "C30H8F10N4", "space_group": "P-1", "property": "band gap", "method": {"name": "HSE06, without phonons or spin–orbit coupling, but for the values that name the coupling", "program": "dft", "known_error": ""}, "notes": ["HSE06's band edges were sought on its k-mesh, at points where the ground state's bands lie at or near their edges, and where its own levels pointed to a narrower gap. So a place that symmetry doesn't fix is usually taken from those bands, and is only rough.", "Coordinates of k are in the reciprocal axes of the conventional cell."], "structure": {"cell": {"a": 5.834, "b": 7.285, "c": 13.109, "alpha": 86.86, "beta": 85.4, "gamma": 73.1}, "sites": [["C", "2i", 0.006, 0.0588, 0.1442], ["C", "2i", 0.0681, 0.9845, 0.043], ["C", "2i", 0.2119, 0.9841, 0.2011], ["C", "2i", 0.2116, 0.6029, 0.6679], ["C", "2i", 0.2081, 0.8141, 0.8154], ["C", "2i", 0.2189, 0.4403, 0.0941], ["C", "2i", 0.2196, 0.7763, 0.7044], ["C", "2i", 0.225, 0.5714, 0.5639], ["C", "2i", 0.2477, 0.7151, 0.4936], ["C", "2i", 0.245, 0.9171, 0.6318], ["C", "2i", 0.2595, 0.8886, 0.5276], ["C", "2i", 0.3685, 0.4028, 0.1727], ["C", "2i", 0.3886, 0.8713, 0.1398], ["C", "2i", 0.4109, 0.7268, 0.8664], ["C", "2i", 0.4562, 0.7545, 0.9705], ["H", "2i", 0.036, 0.5319, 0.0928], ["H", "2i", 0.2277, 0.0148, 0.2792], ["H", "2i", 0.3305, 0.4592, 0.2486], ["H", "2i", 0.4304, 0.2111, 0.847], ["N", "2i", 0.3053, 0.8685, 0.0442], ["N", "2i", 0.3251, 0.3426, 0.0068], ["F", "2i", 0.1914, 0.4603, 0.7327], ["F", "2i", 0.2194, 0.403, 0.531], ["F", "2i", 0.2615, 0.686, 0.3937], ["F", "2i", 0.2587, 0.0849, 0.6625], ["F", "2i", 0.2845, 0.0262, 0.4597]], "relaxed_in": "r²SCAN+rVV10", "starting_structure": "a measured one from the Crystallography Open Database"}, "values": {"band_gap_eV": 1.8, "gap_type": "indirect, but nearly direct", "valence_top_at": "near k = (0.04, 0.33, 0.51)", "conduction_bottom_at": "zone-boundary point k = (0, 0.5, 0.5)", "least_direct_gap_eV": 1.81, "least_direct_gap_at": "near k = (0.02, 0.39, 0.41)", "band_gap_with_spin_orbit_eV": 1.8}, "ground_state": {"method": "r²SCAN+rVV10", "program": "dft", "energy_above_hull_meV_per_atom": 362, "band_gap_eV": 1.32, "magnetic_order": "none"}, "notes_on_the_results": {"notes": ["At their nearest, the two edges' k-points lie 0.17 Å⁻¹ apart.", "Spin–orbit coupling doesn't change the gap in r²SCAN on this structure, and so is taken not to change HSE06's."]}, "run_times": {"this_property": ["HSE06 single point with band energies (52 atoms, 30 k-points, bands at 10 k-points): 74 s on 32 vCPUs (Intel Xeon).", "r²SCAN single point, 2 runs (52 atoms): 15 s (24 k-points) and 36 s (80 k-points) on 16 vCPUs (Intel Xeon).", "r²SCAN single point with band energies, 3 runs (52 atoms, 24 k-points): from 29 s (bands at 81 k-points) to 45 s (bands at 45 k-points) on 16 vCPUs (Intel Xeon), summing to 1.8 min.", "r²SCAN+SOC single point with band energies (52 atoms, 24 k-points, with a search for the band edges over many further k-points): 56 s on 16 vCPUs (Intel Xeon).", "Together these used 96 vCPU-minutes.", "Of these, the runs added for a study of the band edges with spin–orbit coupling (methods run: r²SCAN, r²SCAN+SOC) used 57 vCPU-minutes.", "A calculation may also rest on runs that weren't added for it."]}}